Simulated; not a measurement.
{"material": "amorphous SiO₂/largely crystalline HfO₂ with an oxide layer of 50% Be and 50% Zr", "family": "dipole layers between amorphous silica and largely crystalline hafnia", "design": {"dopant": "Zr", "codopant": "Be", "share": 50}, "added_cations_1e14_per_cm2": {"Be": 3.63, "Zr": 3.63}, "method": "Learned potentials made this structure. NEP89 quenched the two films, and PET-MAD relaxed them, and then, with every mass set to 25 u, melted the middle of the stack at 5000 K, held it at 3200 K for 4.5 ps, cooled it to 1400 K in 9 ps and then to 100 K, and relaxed it. r²SCAN at 500 eV (PAW, Γ point, dipole correction) then relaxed it for up to 12 steps, towards 0.12 eV/Å. Atoms tagged 0 stayed where the potentials put them, and those tagged 2 moved as one body. The undoped stacks' and crystalline oxides' values were calculated beforehand in the DFT code, with the same PAW files. A threshold shift is the vacuum step of a blank, which is the same stack with a layer of HfO₂, less this stack's.", "check_against_measurements": "This method missed its check: for six elements, differences between mean shifts were 0.32 V off, where 0.25 was allowed and predicting no change gives 0.44. That supports a large change's direction, and not its size. The other quantities are unchecked. No measured shift was compared for Be. No measured shift was compared for Zr.", "limits": "There is no silicon channel, gate metal or fixed charge, and the layer was put at the interface by hand. The potentials have no explicit long-range electrostatics. PET-MAD's energies favour large dipoles more than r²SCAN's do, so it probably exaggerates differences between layers. The slab's free faces can set its gap. The melt's height is fixed by an assumed volume for each oxide, which the added thickness mostly repeats.", "note": "This is one small glass. Its step scatters from glass to glass by 0.6 to 1.2 V, depending on the layer, so only the mean of many is a prediction. A state's shares are as the DFT code divides it among the atoms, and another division would give other shares.", "zero_of_the_shifts": "The blank only adds HfO₂ to HfO₂, which should shift nothing, yet its vacuum step lies 0.26 ± 0.05 V from that of the stack with no layer, for an unknown cause. So the zero of these shifts is unsure by about that much, and those from the blank were mostly more negative than the measured ones.", "threshold_shift_of_all_cells_V": {"mean": 0.034, "standard_error": 0.067, "cells": 128, "mean_from_the_stack_with_no_layer": 0.299}, "r2SCAN": {"vacuum_step_hafnia_less_silica_eV": -0.893, "slab_gap_eV": 4.504, "highest_filled_state_shares": {"Si": 0.0, "O": 0.96, "Hf": 0.04, "Zr": 0.0, "Be": 0.0}, "lowest_empty_state_shares": {"Si": 0.0, "O": 0.39, "Hf": 0.6, "Zr": 0.01, "Be": 0.0}, "threshold_shift_V": -1.199, "largest_force_left_eV_per_angstrom": 0.544, "dopants": {"Be": {"effective_coordination_number": 2.85, "oxygen_bond_angstrom": 1.544, "share_of_its_oxygens_on_Si": 0.69, "share_of_its_oxygens_on_Hf": 0.31}, "Zr": {"effective_coordination_number": 5.08, "oxygen_bond_angstrom": 2.063, "share_of_its_oxygens_on_Si": 0.5, "share_of_its_oxygens_on_Hf": 0.44}}, "Si_O_Si_bridges": 39, "oxygens_on_one_Si": 18, "O_O_bonds": 0}, "structure_from_the_learned_potentials": {"cell_angstrom": [10.5, 10.5, 28.0], "elements": "Si O Si Si Si O O O O Si O O Si O O O O O Si O O Si O O Si Si O Si O Si O O O O Si O O Si O Si O O O Si Si O Si Si Si O Si O O O Si O O O O O O O O Si O O O O O Si O O O Hf Hf Hf Hf Hf Hf O Hf O Hf O O O O O Hf Hf O O O O Hf O O O Hf O O O O O Hf O O O O Hf Hf Hf Hf O O O O O O O O Hf O Hf O O O Hf O O O O Hf O O O O Hf O Hf O O Hf O Zr O O Be O Zr Zr Be O O Zr O O Be Be O O O O O", "tags": "11110110001110111110001100100110001001000111100100111100011001000011011112122121111121212221122221111212121121221211221111211221112211222222122211111111111111111111", "positions_angstrom": [[9.71, 7.441, 11.703], [2.727, 9.574, 12.102], [6.48, 9.676, 11.171], [2.685, 7.9, 9.131], [8.864, 7.868, 6.171], [9.713, 2.416, 11.818], [2.249, 7.473, 10.607], [5.533, 2.681, 6.509], [7.373, 4.471, 5.869], [2.384, 2.802, 8.724], [8.404, 7.973, 12.446], [9.304, 4.126, 9.99], [5.456, 4.62, 11.537], [10.433, 10.126, 8.4], [3.275, 9.412, 9.115], [9.182, 1.47, 9.666], [9.467, 7.756, 10.088], [3.274, 1.62, 9.477], [8.051, 7.599, 9.294], [9.747, 3.645, 5.22], [7.304, 3.575, 8.313], [9.928, 2.061, 5.6], [7.057, 4.375, 11.53], [9.786, 9.1, 15.241], [4.35, 5.27, 8.629], [6.373, 3.944, 7.019], [2.896, 7.196, 13.204], [0.784, 9.171, 7.387], [3.167, 4.187, 8.509], [2.125, 8.038, 12.116], [9.494, 1.615, 14.873], [6.188, 0.344, 5.49], [8.029, 0.079, 7.335], [1.421, 7.861, 8.073], [10.096, 2.786, 10.253], [2.064, 2.247, 7.261], [4.922, 0.519, 7.842], [3.88, 2.892, 13.169], [10.311, 8.581, 6.25], [8.949, 4.845, 6.001], [3.718, 6.763, 8.708], [4.987, 9.221, 15.338], [10.234, 4.53, 14.431], [8.395, 4.692, 8.806], [4.175, 0.262, 9.263], [1.906, 10.106, 6.704], [2.13, 1.106, 6.128], [10.436, 5.233, 15.907], [5.07, 1.144, 6.342], [5.334, 5.141, 7.36], [6.204, 9.473, 14.257], [5.918, 9.147, 12.655], [5.26, 10.491, 10.434], [7.657, 6.016, 9.314], [7.746, 10.481, 5.73], [3.649, 1.097, 5.544], [9.071, 6.394, 5.496], [5.081, 5.064, 10.036], [4.716, 3.2, 11.818], [9.815, 1.931, 7.229], [0.899, 1.515, 5.129], [1.03, 0.824, 13.21], [9.45, 4.824, 7.558], [9.256, 0.728, 8.168], [8.181, 7.773, 7.656], [7.981, 8.925, 5.29], [7.266, 8.556, 17.551], [4.599, 3.481, 14.481], [8.751, 1.072, 5.012], [2.54, 0.18, 13.233], [6.929, 8.524, 10.046], [1.066, 2.881, 9.683], [0.447, 0.671, 17.191], [6.983, 9.066, 22.558], [5.151, 7.52, 16.986], [8.733, 6.482, 21.46], [5.231, 1.23, 21.457], [3.452, 10.109, 18.811], [5.231, 6.479, 21.461], [0.252, 4.066, 17.018], [7.0, 5.055, 18.826], [3.722, 1.26, 13.233], [7.573, 1.869, 15.418], [2.401, 9.999, 14.732], [1.73, 10.361, 22.928], [8.755, 6.177, 19.315], [10.486, 5.073, 20.98], [1.602, 6.199, 19.243], [10.482, 9.068, 22.559], [1.731, 6.48, 21.464], [10.478, 10.322, 20.975], [3.481, 1.029, 17.346], [4.8, 6.534, 15.1], [3.48, 10.318, 20.973], [10.482, 3.816, 22.561], [6.983, 2.343, 21.169], [1.729, 2.667, 22.985], [3.532, 6.405, 17.533], [8.768, 7.921, 16.45], [3.496, 3.548, 17.33], [10.245, 8.401, 17.787], [8.733, 7.917, 22.986], [6.439, 3.329, 16.466], [5.231, 10.358, 22.93], [6.853, 10.168, 18.746], [10.483, 7.599, 21.169], [1.629, 3.682, 19.095], [5.084, 5.608, 12.762], [8.73, 10.359, 22.934], [5.14, 2.294, 17.666], [8.733, 1.231, 21.459], [3.482, 9.066, 22.558], [10.211, 4.666, 18.972], [1.732, 7.92, 22.988], [5.225, 0.962, 19.317], [6.741, 0.935, 17.182], [6.984, 10.316, 20.974], [3.481, 7.592, 21.172], [1.716, 1.017, 19.306], [8.739, 0.32, 19.203], [1.827, 8.939, 19.154], [3.527, 4.912, 18.881], [10.481, 2.35, 21.166], [1.809, 2.378, 17.545], [7.463, 3.392, 14.143], [6.983, 7.593, 21.17], [8.729, 5.108, 22.931], [0.123, 10.114, 18.893], [1.031, 6.404, 16.091], [5.089, 8.968, 18.594], [5.232, 2.666, 22.983], [3.478, 5.066, 20.978], [1.734, 7.45, 17.673], [5.274, 6.22, 19.376], [6.979, 5.067, 20.975], [3.481, 2.343, 21.17], [5.23, 5.108, 22.933], [3.48, 3.815, 22.561], [8.733, 2.667, 22.987], [1.729, 1.232, 21.455], [3.107, 8.832, 16.962], [5.232, 7.918, 22.984], [6.982, 3.814, 22.559], [1.732, 5.11, 22.94], [8.489, 4.632, 12.818], [0.515, 8.198, 12.309], [1.558, 2.258, 15.454], [3.511, 9.498, 15.646], [7.276, 8.342, 14.809], [6.01, 4.851, 15.041], [0.738, 2.831, 13.821], [8.714, 1.17, 11.263], [7.682, 0.198, 11.46], [2.362, 3.477, 12.971], [0.377, 0.17, 15.246], [9.836, 5.848, 11.981], [8.541, 3.674, 18.845], [4.163, 6.52, 13.641], [7.682, 7.431, 13.614], [5.364, 3.722, 19.032], [9.05, 5.954, 16.358], [6.707, 0.493, 14.371], [6.41, 5.915, 16.989], [7.537, 5.937, 13.96]]}, "structure_after_r2SCAN": {"cell_angstrom": [10.5, 10.5, 28.0], "elements": "Si O Si Si Si O O O O Si O O Si O O O O O Si O O Si O O Si Si O Si O Si O O O O Si O O Si O Si O O O Si Si O Si Si Si O Si O O O Si O O O O O O O O Si O O O O O Si O O O Hf Hf Hf Hf Hf Hf O Hf O Hf O O O O O Hf Hf O O O O Hf O O O Hf O O O O O Hf O O O O Hf Hf Hf Hf O O O O O O O O Hf O Hf O O O Hf O O O O Hf O O O O Hf O Hf O O Hf O Zr O O Be O Zr Zr Be O O Zr O O Be Be O O O O O", "tags": "11110110001110111110001100100110001001000111100100111100011001000011011112122121111121212221122221111212121121221211221111211221112211222222122211111111111111111111", "positions_angstrom": [[9.649, 7.402, 11.669], [2.801, 9.248, 12.086], [6.443, 9.65, 11.086], [2.659, 7.873, 9.139], [8.864, 7.868, 6.171], [9.673, 2.338, 11.764], [2.106, 7.324, 10.533], [5.533, 2.681, 6.509], [7.373, 4.471, 5.869], [2.384, 2.802, 8.724], [8.318, 7.946, 12.349], [9.29, 4.097, 9.982], [5.418, 4.404, 11.515], [10.433, 10.126, 8.4], [3.252, 9.388, 9.156], [9.143, 1.459, 9.64], [9.461, 7.757, 10.057], [3.239, 1.599, 9.467], [8.041, 7.593, 9.275], [9.747, 3.645, 5.22], [7.304, 3.575, 8.313], [9.928, 2.061, 5.6], [7.017, 4.167, 11.484], [9.523, 8.444, 15.03], [4.35, 5.27, 8.629], [6.373, 3.944, 7.019], [2.781, 6.795, 13.076], [0.784, 9.171, 7.387], [3.167, 4.187, 8.509], [2.07, 7.782, 12.08], [9.246, 1.148, 14.57], [6.188, 0.344, 5.49], [8.029, 0.079, 7.335], [1.421, 7.861, 8.073], [10.075, 2.757, 10.218], [2.064, 2.247, 7.261], [4.922, 0.519, 7.842], [3.764, 2.624, 13.111], [10.311, 8.581, 6.25], [8.949, 4.845, 6.001], [3.718, 6.763, 8.708], [4.63, 9.241, 14.972], [10.06, 4.095, 14.167], [8.394, 4.69, 8.804], [4.15, 0.25, 9.247], [1.906, 10.106, 6.704], [2.13, 1.106, 6.128], [10.335, 4.718, 15.657], [5.07, 1.144, 6.342], [5.334, 5.141, 7.36], [5.92, 9.388, 14.073], [5.806, 9.028, 12.46], [5.261, 10.534, 10.382], [7.651, 6.007, 9.325], [7.746, 10.481, 5.73], [3.649, 1.097, 5.544], [9.071, 6.394, 5.496], [5.033, 4.998, 10.061], [4.627, 3.008, 11.783], [9.815, 1.931, 7.229], [0.899, 1.515, 5.129], [0.909, 0.447, 12.869], [9.45, 4.824, 7.558], [9.256, 0.728, 8.168], [8.181, 7.773, 7.656], [7.981, 8.925, 5.29], [7.059, 8.173, 17.379], [4.506, 3.16, 14.441], [8.751, 1.072, 5.012], [2.428, -0.137, 13.16], [6.896, 8.526, 9.944], [1.048, 2.872, 9.664], [0.114, 0.035, 16.8], [6.633, 8.514, 22.186], [4.849, 6.916, 17.146], [8.383, 5.93, 21.087], [4.881, 0.678, 21.084], [3.133, 9.582, 18.486], [4.881, 5.928, 21.088], [0.124, 3.463, 16.655], [6.725, 4.394, 18.419], [3.565, 0.998, 13.172], [7.427, 1.641, 15.232], [2.095, 9.629, 14.598], [1.38, 9.809, 22.555], [8.362, 5.615, 18.991], [10.136, 4.521, 20.608], [1.221, 5.672, 18.854], [10.132, 8.517, 22.186], [1.381, 5.928, 21.091], [10.128, 9.771, 20.602], [3.215, 0.371, 16.87], [4.641, 6.239, 15.077], [3.13, 9.766, 20.6], [10.132, 3.264, 22.188], [6.633, 1.791, 20.796], [1.379, 2.115, 22.612], [3.159, 5.796, 17.241], [8.355, 7.291, 16.213], [3.116, 2.923, 17.004], [9.908, 7.791, 17.505], [8.383, 7.366, 22.614], [6.257, 3.113, 16.437], [4.881, 9.807, 22.557], [6.572, 9.786, 18.416], [10.133, 7.047, 20.796], [1.29, 3.129, 18.781], [5.098, 5.362, 12.798], [8.38, 9.807, 22.561], [4.82, 1.828, 17.293], [8.383, 0.679, 21.086], [3.132, 8.514, 22.185], [9.881, 4.231, 18.54], [1.382, 7.368, 22.615], [4.846, 0.519, 18.927], [6.509, 0.609, 16.866], [6.634, 9.764, 20.601], [3.131, 7.04, 20.799], [1.404, 0.456, 18.917], [8.442, -0.096, 18.892], [1.496, 8.414, 18.813], [3.057, 4.281, 18.54], [10.131, 1.799, 20.794], [1.451, 1.771, 17.209], [7.381, 3.291, 14.094], [6.633, 7.041, 20.797], [8.379, 4.557, 22.558], [-0.238, 9.529, 18.52], [0.901, 5.896, 15.691], [4.841, 8.51, 18.475], [4.882, 2.115, 22.611], [3.128, 4.514, 20.605], [1.457, 6.969, 17.311], [4.987, 5.769, 18.911], [6.629, 4.515, 20.603], [3.131, 1.792, 20.797], [4.88, 4.556, 22.56], [3.13, 3.263, 22.188], [8.383, 2.115, 22.614], [1.379, 0.68, 21.083], [2.969, 8.29, 16.746], [4.882, 7.366, 22.611], [6.632, 3.263, 22.186], [1.382, 4.558, 22.567], [8.44, 4.572, 12.783], [0.473, 8.076, 12.343], [1.317, 1.658, 15.168], [3.276, 9.425, 15.641], [6.978, 8.27, 14.654], [5.899, 4.628, 14.914], [0.607, 2.39, 13.574], [8.674, 1.124, 11.213], [7.667, 0.139, 11.411], [2.25, 3.216, 12.915], [0.015, -0.428, 14.832], [9.725, 5.807, 11.919], [8.299, 3.098, 18.445], [4.054, 6.251, 13.625], [7.58, 7.428, 13.523], [4.95, 3.225, 18.714], [9.052, 5.329, 16.416], [6.47, 0.416, 14.134], [6.469, 5.666, 16.731], [7.624, 5.924, 14.04]]}, "run_times": ["melt and quench of 2 cells with the learned potential PET-MAD, 64 runs (164 atoms): 2,131 to 5,766 s each on 4 vCPUs (AMD EPYC, Intel Xeon).", "r²SCAN relaxation, 128 runs (164 atoms): 101 to 643 s each on 16 vCPUs (AMD EPYC, Intel Xeon).", "HSE06 single point, 4 runs (164 atoms): 531 to 794 s each on 16 vCPUs (AMD EPYC, Intel Xeon)."]}